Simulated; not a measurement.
{"formula": "MnGa4", "space_group": "Im-3m", "property": "sound speeds, the Debye temperature, and rough estimates of the thermal conductivity", "method": {"name": "Christoffel's equation for sound, starting from the crystal as relaxed in PBE", "program": "dft", "run_in": "PBE", "by_quantity": ["Debye temperature, longitudinal speed of sound, transverse speed of sound: PBE, from the elastic constants"], "in_general": "The elastic constants, from strained cells in the ground state's own method, give the speeds and the Debye temperature. Cahill's model gives the conductivity of a glass, and Slack's formula a rough one for the crystal, with no scattering calculated and the anharmonicity guessed from Poisson's ratio. In our test on 51 measured crystals, with r²SCAN's elastic constants, Slack's was typically off by a factor of 2.6, either way. The ground state's own program gives the stresses. Our own scripts fit the elastic constants to them, and apply the published formulas."}, "values": {"longitudinal_sound_speed_of_a_polycrystal_in_km/s": 5.26, "shear_sound_speed_of_a_polycrystal_in_km/s": 3.18, "Debye_mean_of_the_sound_speeds_in_km/s": 3.51, "highest_sound_speed_in_any_direction_in_km/s": 5.35, "lowest_sound_speed_in_any_direction_in_km/s": 3.02, "acoustic_impedance_of_a_polycrystal_in_MRayl": 33.3, "Debye_temperature_from_the_elastic_constants_in_K": 403, "least_lattice_thermal_conductivity_at_300_K_by_Cahill's_model_in_W/(m_K)": 0.86, "lattice_thermal_conductivity_at_300_K_by_Slack's_formula_in_W/(m_K)": null}, "structure": {"cell": {"a": 5.598}, "sites": [["Mn", "2a", 0, 0, 0], ["Ga", "8c", 0.25, 0.25, 0.25]], "relaxed_in": "PBE", "starting_structure": "a calculated one from the Materials Project"}, "notes_on_the_results": {"notes": ["Sound, from the elastic constants by the DFT code's PBE: in a polycrystal 5.26 km/s lengthwise and 3.18 in shear, from a bulk modulus of 89.8 GPa, a shear modulus of 63.9 GPa and a density of 6.32 g/cm³. Its acoustic impedance is 33.3 MRayl.", "The three waves' speeds in km/s are 5.14, 3.29 and 3.29 along a. Over all directions they range from 3.02 to 5.35.", "Debye temperature: 403 K, from a mean speed of 3.51 km/s, which is over the single crystal's directions and weights the slowest waves most.", "Cahill's model gives 0.86 W/(m K) at 300 K for the conductivity that its lattice would have as a glass, which is roughly the least that it could have.", "In PBE it is a metal, whose electrons carry and scatter heat, so Slack's estimate is left out."]}, "run_times": {"this_calculation": ["PBE relaxation in a fixed cell for the elastic constants, 3 runs (10 atoms, 12×12×12 k-mesh, spin-polarised, 1 step): 35 s to 2.0 min each on 16 vCPUs (Intel Xeon), summing to 4.3 min."]}}